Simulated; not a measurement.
{"material": "amorphous SiO₂/largely crystalline HfO₂ with an oxide layer of 75% Y and 25% Eu", "family": "dipole layers between amorphous silica and largely crystalline hafnia", "design": {"dopant": "Y", "codopant": "Eu", "share": 25}, "added_cations_1e14_per_cm2": {"Eu": 1.81, "Y": 5.44}, "method": "Learned potentials made this structure. NEP89 quenched the two films, and PET-MAD relaxed them, and then, with every mass set to 25 u, melted the middle of the stack at 5000 K, held it at 3200 K for 4.5 ps, cooled it to 1400 K in 9 ps and then to 100 K, and relaxed it. r²SCAN in VASP at 420 eV (PAW, Γ point, dipole correction) then relaxed it for up to 12 steps, towards 0.12 eV/Å. Atoms tagged 0 stayed where the potentials put them, and those tagged 2 moved as one body. A threshold shift is the vacuum step of a blank, which is the same stack with a layer of HfO₂, less this stack's. The learned potential is poor for open 4f shells, so it melted Y in place of Eu, and only the DFT relaxation tells the two apart. There Eu is trivalent, with its 4f electrons held in the core, so their levels are left out of the gap. Our DFT code has no PAW file of Eu, Gd or Yb with 4f in the core, so VASP calculated these cells. The undoped ones are our DFT code's.", "check_against_measurements": "This method missed its check: for six elements, differences between mean shifts were 0.32 V off, where 0.25 was allowed and predicting no change gives 0.44. That supports a large change's direction, and not its size. The other quantities are unchecked. No measured shift was compared for Eu. Measured with Y alone, in other stacks: −0.14 V for 0.1 nm of its oxide, and −0.22 V for 0.7 nm (Zheng et al., IEEE Transactions on Electron Devices, 2022).", "limits": "There is no silicon channel, gate metal or fixed charge, and the layer was put at the interface by hand. The potentials have no explicit long-range electrostatics. PET-MAD's energies favour large dipoles more than r²SCAN's do, so it probably exaggerates differences between layers. The slab's free faces can set its gap. The melt's height is fixed by an assumed volume for each oxide, which the added thickness mostly repeats.", "note": "This is one small glass. Its step scatters from glass to glass by 0.6 to 1.2 V, depending on the layer, so only the mean of many is a prediction. A state's shares are of its weight inside VASP's PAW spheres, and another division would give other shares.", "zero_of_the_shifts": "The blank only adds HfO₂ to HfO₂, which should shift nothing, yet its vacuum step lies 0.26 ± 0.05 V from that of the stack with no layer, for an unknown cause. So the zero of these shifts is unsure by about that much, and those from the blank were mostly more negative than the measured ones.", "threshold_shift_of_all_cells_V": {"mean": -0.601, "standard_error": 0.073, "cells": 128, "mean_from_the_stack_with_no_layer": -0.336}, "r2SCAN": {"vacuum_step_hafnia_less_silica_eV": -1.694, "slab_gap_eV": 4.239, "highest_filled_state_shares": {"Si": 0.01, "O": 0.95, "Hf": 0.01, "Eu": 0.01, "Y": 0.03}, "lowest_empty_state_shares": {"Si": 0.0, "O": 0.17, "Hf": 0.82, "Eu": 0.0, "Y": 0.01}, "threshold_shift_V": 0.167, "largest_force_left_eV_per_angstrom": 0.071, "dopants": {"Eu": {"effective_coordination_number": 5.42, "oxygen_bond_angstrom": 2.335, "share_of_its_oxygens_on_Si": 0.58, "share_of_its_oxygens_on_Hf": 0.67}, "Y": {"effective_coordination_number": 5.43, "oxygen_bond_angstrom": 2.247, "share_of_its_oxygens_on_Si": 0.32, "share_of_its_oxygens_on_Hf": 0.71}}, "Si_O_Si_bridges": 41, "oxygens_on_one_Si": 15, "O_O_bonds": 0}, "structure_from_the_learned_potentials": {"cell_angstrom": [10.5, 10.5, 29.0], "elements": "Si Si O O Si O Si O Si Si O O O O O O Si O O Si O O Si O O O O O Si O O O O Si O O Si Si O O Si O Si Si O O Si Si O O O O O O Si O O O O O O O Si O O Si O Si Si O O Si O O O Hf Hf O Hf Hf O Hf Hf O O O O O O Hf O O O O O O O O O Hf Hf O O O Hf Hf O O O Hf O O O O Hf O Hf O O Hf Hf O Hf Hf Hf Hf O O O O O Hf O Hf O O O O O Hf O O O Hf Eu Y O O Y Y Eu O O O Y O O Y Y O O O O O", "tags": "10101111000111100010000110110000000110011110001110101001110001100001000111221222111212212211122122212112111212222121112212112121112222112121112211111111111111111111", "positions_angstrom": [[1.252, 4.019, 13.102], [3.743, 7.962, 6.057], [6.111, 7.541, 12.944], [6.683, 7.696, 7.952], [5.045, 9.883, 11.409], [1.225, 7.724, 9.436], [4.169, 6.754, 16.366], [2.722, 5.624, 9.111], [7.82, 4.75, 7.11], [2.595, 2.684, 7.387], [5.491, 1.182, 6.224], [10.106, 0.219, 12.582], [4.224, 5.943, 12.069], [0.843, 8.323, 13.024], [0.716, 10.189, 9.086], [7.615, 5.301, 8.629], [2.109, 6.927, 8.367], [10.08, 1.79, 8.223], [6.15, 6.694, 10.39], [6.416, 6.373, 8.837], [4.412, 10.348, 8.185], [3.906, 3.559, 7.706], [4.159, 0.345, 6.649], [5.304, 10.359, 12.915], [4.311, 8.446, 11.314], [9.396, 4.462, 6.947], [4.999, 3.518, 12.878], [4.309, 0.693, 10.658], [6.806, 7.455, 6.34], [1.114, 6.364, 7.235], [6.284, 1.548, 8.72], [2.072, 2.208, 8.823], [2.573, 7.153, 5.205], [4.028, 4.717, 8.827], [5.128, 5.672, 8.174], [0.483, 1.748, 10.714], [10.47, 8.746, 9.328], [6.64, 1.864, 7.154], [7.368, 5.939, 6.085], [2.507, 3.994, 12.115], [0.597, 1.435, 12.286], [0.372, 5.334, 13.38], [8.814, 9.277, 15.156], [9.496, 8.738, 6.412], [3.752, 9.564, 5.757], [1.523, 3.654, 6.713], [10.076, 9.098, 12.431], [0.758, 1.314, 9.22], [4.42, 4.044, 10.261], [0.493, 5.216, 5.017], [4.245, 8.407, 16.156], [6.892, 3.44, 6.877], [1.554, 3.607, 14.644], [9.544, 8.254, 7.974], [1.056, 6.641, 5.643], [9.762, 8.762, 10.82], [6.23, 9.872, 10.25], [0.039, 2.899, 12.88], [3.296, 7.754, 7.622], [2.926, 1.389, 6.496], [8.011, 1.134, 6.757], [2.058, 1.188, 12.862], [4.097, 4.359, 11.826], [10.473, 7.84, 5.46], [5.292, 7.533, 5.725], [9.605, 1.288, 6.729], [10.063, 10.273, 6.347], [5.336, 0.435, 9.367], [0.107, 3.94, 6.009], [7.954, 8.522, 5.87], [10.096, 2.412, 5.621], [5.254, 7.138, 11.68], [1.746, 2.223, 20.226], [4.561, 3.575, 19.128], [1.976, 3.954, 22.166], [8.696, 0.453, 23.548], [2.963, 4.003, 20.158], [4.694, 7.458, 21.972], [3.449, 0.455, 23.557], [6.11, 2.204, 22.447], [10.039, 8.621, 16.057], [4.369, 1.71, 16.898], [9.819, 4.106, 15.014], [9.946, 3.957, 21.962], [9.975, 3.909, 19.061], [9.945, 0.456, 21.965], [4.745, 2.208, 23.924], [6.418, 9.233, 20.315], [4.695, 0.459, 21.97], [0.862, 5.705, 22.447], [7.103, 4.785, 17.912], [9.996, 2.671, 16.513], [1.414, 7.386, 18.297], [9.944, 7.456, 21.962], [1.975, 7.457, 22.167], [6.182, 2.542, 16.685], [9.993, 2.208, 23.922], [7.553, 9.206, 23.971], [7.552, 5.701, 23.976], [8.06, 1.786, 16.619], [6.11, 9.205, 22.449], [1.247, 5.724, 20.372], [2.321, 2.302, 17.051], [2.302, 2.205, 23.983], [7.715, 7.63, 19.991], [7.572, 0.429, 19.671], [1.226, 9.114, 20.344], [2.303, 9.206, 23.982], [8.858, 9.3, 19.677], [3.447, 7.455, 23.559], [7.224, 0.455, 22.156], [4.695, 3.962, 21.972], [1.975, 0.455, 22.169], [1.986, 4.298, 18.384], [0.862, 2.205, 22.451], [6.798, 2.152, 20.357], [2.523, 4.232, 16.304], [6.536, 7.449, 18.416], [9.994, 9.201, 23.922], [8.699, 7.451, 23.548], [5.319, 5.427, 18.728], [7.552, 2.202, 23.97], [2.505, 0.233, 19.914], [2.636, 7.394, 19.91], [0.861, 9.204, 22.45], [0.341, 5.625, 18.499], [7.225, 3.955, 22.157], [7.445, 8.638, 15.757], [6.746, 0.244, 17.902], [4.034, 7.003, 18.086], [7.222, 7.453, 22.164], [3.447, 3.955, 23.558], [9.994, 5.702, 23.919], [8.698, 3.952, 23.546], [6.732, 5.719, 20.372], [3.938, 0.628, 18.547], [4.744, 5.706, 23.934], [1.098, 0.383, 18.448], [2.302, 5.706, 23.978], [0.584, 2.342, 18.207], [8.96, 1.535, 18.552], [9.171, 6.833, 18.643], [4.746, 9.208, 23.928], [6.108, 5.703, 22.455], [5.886, 4.178, 15.155], [3.983, 1.571, 13.571], [0.558, 5.17, 16.483], [5.708, 6.468, 15.628], [5.637, 8.851, 14.561], [5.081, 9.164, 18.197], [0.711, 7.058, 14.729], [8.9, 8.797, 13.589], [2.798, 6.306, 15.522], [3.689, 9.051, 19.891], [7.959, 3.876, 19.832], [9.028, 5.893, 15.171], [3.848, 5.799, 20.24], [7.762, 6.645, 16.713], [10.485, 9.026, 18.334], [4.582, 0.433, 15.464], [7.979, 3.286, 15.05], [8.644, 0.361, 15.412], [4.004, 3.061, 15.289], [4.377, 4.979, 16.876]]}, "structure_after_r2SCAN": {"cell_angstrom": [10.5, 10.5, 29.0], "elements": "Si Si O O Si O Si O Si Si O O O O O O Si O O Si O O Si O O O O O Si O O O O Si O O Si Si O O Si O Si Si O O Si Si O O O O O O Si O O O O O O O Si O O Si O Si Si O O Si O O O Hf Hf O Hf Hf O Hf Hf O O O O O O Hf O O O O O O O O O Hf Hf O O O Hf Hf O O O Hf O O O O Hf O Hf O O Hf Hf O Hf Hf Hf Hf O O O O O Hf O Hf O O O O O Hf O O O Hf Eu Y O O Y Y Eu O O O Y O O Y Y O O O O O", "tags": "10101111000111100010000110110000000110011110001110101001110001100001000111221222111212212211122122212112111212222121112212112121112222112121112211111111111111111111", "positions_angstrom": [[1.253, 3.945, 13.009], [3.743, 7.962, 6.057], [6.062, 7.507, 12.929], [6.683, 7.696, 7.952], [5.004, 9.854, 11.38], [1.232, 7.729, 9.433], [4.156, 6.676, 16.291], [2.725, 5.623, 9.117], [7.82, 4.75, 7.11], [2.595, 2.684, 7.387], [5.491, 1.182, 6.224], [10.017, 0.176, 12.537], [4.195, 5.893, 12.031], [0.858, 8.332, 12.94], [0.722, 10.183, 9.074], [7.615, 5.301, 8.629], [2.109, 6.927, 8.367], [10.08, 1.79, 8.223], [6.143, 6.674, 10.39], [6.416, 6.373, 8.837], [4.412, 10.348, 8.185], [3.906, 3.559, 7.706], [4.159, 0.345, 6.649], [5.246, 10.326, 12.888], [4.277, 8.41, 11.274], [9.396, 4.462, 6.947], [4.995, 3.464, 12.836], [4.281, 0.683, 10.644], [6.806, 7.455, 6.34], [1.114, 6.364, 7.235], [6.284, 1.548, 8.72], [2.072, 2.208, 8.823], [2.573, 7.153, 5.205], [4.028, 4.717, 8.827], [5.128, 5.672, 8.174], [0.481, 1.721, 10.711], [10.474, 8.741, 9.307], [6.64, 1.864, 7.154], [7.368, 5.939, 6.085], [2.514, 3.886, 12.032], [0.549, 1.363, 12.272], [0.372, 5.259, 13.262], [8.77, 9.18, 15.08], [9.496, 8.738, 6.412], [3.752, 9.564, 5.757], [1.523, 3.654, 6.713], [10.051, 9.056, 12.369], [0.761, 1.306, 9.212], [4.456, 4.01, 10.228], [0.493, 5.216, 5.017], [4.154, 8.336, 16.098], [6.892, 3.44, 6.877], [1.589, 3.547, 14.547], [9.544, 8.254, 7.974], [1.056, 6.641, 5.643], [9.727, 8.735, 10.772], [6.208, 9.863, 10.244], [0.009, 2.829, 12.872], [3.296, 7.754, 7.622], [2.926, 1.389, 6.496], [8.011, 1.134, 6.757], [1.995, 1.086, 12.871], [4.1, 4.305, 11.782], [10.473, 7.84, 5.46], [5.292, 7.533, 5.725], [9.605, 1.288, 6.729], [10.063, 10.273, 6.347], [5.328, 0.443, 9.366], [0.107, 3.94, 6.009], [7.954, 8.522, 5.87], [10.096, 2.412, 5.621], [5.218, 7.104, 11.659], [1.79, 2.099, 20.096], [4.585, 3.44, 18.938], [2.06, 3.811, 22.008], [8.78, 0.31, 23.39], [3.005, 3.864, 19.998], [4.778, 7.316, 21.814], [3.533, 0.312, 23.399], [6.194, 2.062, 22.289], [9.938, 8.452, 16.005], [4.376, 1.658, 16.846], [9.827, 3.974, 14.909], [10.03, 3.814, 21.803], [10.017, 3.805, 18.934], [10.029, 0.313, 21.807], [4.829, 2.066, 23.766], [6.447, 9.104, 20.188], [4.779, 0.316, 21.811], [0.946, 5.562, 22.289], [7.112, 4.692, 17.732], [10.009, 2.552, 16.411], [1.452, 7.25, 18.163], [10.028, 7.314, 21.804], [2.059, 7.314, 22.009], [6.205, 2.43, 16.581], [10.077, 2.065, 23.764], [7.637, 9.063, 23.813], [7.636, 5.558, 23.818], [8.067, 1.693, 16.515], [6.194, 9.062, 22.291], [1.285, 5.61, 20.236], [2.314, 2.216, 16.954], [2.386, 2.063, 23.825], [7.742, 7.502, 19.848], [7.581, 0.306, 19.548], [1.248, 8.967, 20.204], [2.387, 9.063, 23.824], [8.855, 9.183, 19.514], [3.531, 7.312, 23.401], [7.308, 0.312, 21.998], [4.779, 3.82, 21.814], [2.059, 0.312, 22.011], [2.018, 4.215, 18.261], [0.946, 2.062, 22.293], [6.788, 2.018, 20.232], [2.54, 4.16, 16.204], [6.558, 7.338, 18.301], [10.078, 9.059, 23.764], [8.782, 7.309, 23.39], [5.35, 5.318, 18.598], [7.635, 2.06, 23.812], [2.485, 0.102, 19.773], [2.685, 7.253, 19.773], [0.945, 9.062, 22.292], [0.368, 5.515, 18.374], [7.309, 3.812, 21.999], [7.378, 8.587, 15.657], [6.738, 0.133, 17.801], [4.067, 6.912, 18.017], [7.305, 7.31, 22.006], [3.531, 3.812, 23.4], [10.078, 5.56, 23.761], [8.782, 3.81, 23.388], [6.767, 5.581, 20.22], [3.903, 0.511, 18.427], [4.828, 5.563, 23.775], [1.042, 0.283, 18.353], [2.386, 5.563, 23.82], [0.598, 2.238, 18.077], [8.9, 1.508, 18.473], [9.199, 6.704, 18.543], [4.83, 9.065, 23.77], [6.192, 5.56, 22.297], [5.955, 4.124, 15.045], [3.928, 1.53, 13.538], [0.542, 5.049, 16.38], [5.698, 6.439, 15.575], [5.544, 8.828, 14.524], [5.088, 9.072, 18.108], [0.714, 6.984, 14.631], [8.898, 8.69, 13.524], [2.797, 6.202, 15.441], [3.686, 8.939, 19.789], [7.987, 3.713, 19.646], [8.967, 5.722, 15.051], [3.882, 5.642, 20.106], [7.784, 6.602, 16.587], [10.511, 8.882, 18.221], [4.547, 0.377, 15.415], [8.024, 3.108, 14.937], [8.69, 0.261, 15.347], [4.014, 2.997, 15.248], [4.375, 4.915, 16.785]]}, "run_times": ["melt and quench of 2 cells with the learned potential PET-MAD, 64 runs (164 atoms): 2,312 to 5,777 s each on 4 vCPUs (AMD EPYC, Intel Xeon).", "r²SCAN relaxation in VASP, 128 runs (164 atoms): 1,114 to 4,416 s each on 16 vCPUs (AMD EPYC, Intel Xeon).", "HSE06 single point in VASP, 4 runs (164 atoms): 1,417 to 2,151 s each on 16 vCPUs (AMD EPYC)."]}